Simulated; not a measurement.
{"formula": "Bi2Ti2O7", "space_group": "C2/m", "property": "point defect", "of": {"defect": "Sn on Bi's site"}, "method": {"name": "HSE06 supercell at one k-point, with the atoms held where r²SCAN left them after a search in PBEsol, and corrected for its size", "program": "VASP 6.6.1, with our DFT code for the band gap and the permittivities, and pydefect 0.10.1 for the correction", "known_error": "Twenty donors' levels were 0.13 eV from measured ones on average, but the eight deeper than 0.1 eV were 0.3 off and the worst 1.2."}, "notes": ["Charges from +1 to −1 were calculated, in a supercell of 66 atoms whose images lie 9.7 Å apart. There, at one mean-value k-point, away from Γ, VASP relaxed nine defect structures with PBEsol, and then, with r²SCAN, the best at each charge that the defect held. A relaxation stops, often at its first step in the second functional, once it is predicted to gain under 4 meV more in the first or 8 meV in the second, and that gain is counted. One that runs out of steps may have up to 50 meV left. The size correction (after Kumagai and Oba) uses a static permittivity of 14 to 42 by axis.", "Only the nearest neighbours are listed, so longer bonds may be left out.", "In such a compound of Bi and Ti, HSE06's gap may be too wide as well as too narrow, and the levels' depths err with it.", "The remaining notes are on the crystal's structure and ground state.", "With spin–orbit coupling a gap in r²SCAN is usually too narrow, so it needn't be nearer the real one than the gap without."], "structure": {"cell": {"a": 7.598, "b": 8.203, "c": 5.18, "beta": 96.2}, "sites": [["Bi", "4g", 0, 0.2845, 0], ["Ti", "4i", 0.2391, 0, 0.4594], ["O", "2c", 0, 0, 0.5], ["O", "4i", 0.3922, 0, 0.7719], ["O", "8j", 0.2254, 0.3279, 0.7408]], "relaxed_in": "r²SCAN", "starting_structure": "a calculated one from the Alexandria database"}, "values": {"host_band_gap_eV": 3.86, "stable_charges": [1, -1], "transition_levels": [{"charges": "+1/-1", "above_valence_band_eV": 2.57, "below_conduction_band_eV": 1.29}]}, "ground_state": {"method": "r²SCAN", "program": "our DFT code", "energy_above_hull_meV_per_atom": 47, "magnetic_order": "none"}, "notes_on_the_results": {"notes": ["VASP then ran HSE06 on three of the defect's structures and on the perfect cell, with the atoms held. Those are the states that were stable in r²SCAN or might become so, and the hybrid hasn't tested any other charge. The valence-band top is the perfect cell's highest level, moved by r²SCAN's step from its k-point to the true top, and the gap of 3.9 eV is HSE06's by our DFT code. These values leave out spin–orbit coupling, which narrows the ground state's gap by 0.32 eV.", "As the Fermi level rises through the gap, the defect's charge goes from +1 to −1. (+1/−1) lies 2.57 eV above the valence-band top and 1.29 eV below the conduction-band bottom. It takes more than one electron at once (negative U), and there the charge 0 lies 0.64 eV higher.", "Counting from the valence-band top, the study from r²SCAN's energies, in the same gap, has (+1/−1) at 2.45 eV.", "At a charge of −1, it has 6 O at 2.24 to 2.68 Å, where Bi had 6 O at 2.23 to 2.53 Å. At a charge of +1, it has 6 O at 2.07 to 2.12 Å, where Bi had 6 O at 2.23 to 2.53 Å.", "The remaining notes are on the crystal's structure and ground state.", "Another structure of this formula, one from the Materials Project in space group Pna2_1, lies 29 meV per atom below the crystal.", "Without spin–orbit coupling, a wide gap in r²SCAN of an oxide of Bi is typically within about 10% of the measured edge of absorption."]}, "run_times": {"this_property": ["Our DFT code, r²SCAN single point (11 atoms, 54 k-points): 7 s on 4 vCPUs (AMD EPYC).", "Our DFT code, HSE06 single point with band energies (11 atoms, 36 k-points, bands at 4 k-points): 45 s on 16 vCPUs (AMD EPYC).", "Our DFT code, r²SCAN single point with band energies (11 atoms, 128 k-points, bands at 4 k-points): 8 s on 4 vCPUs (AMD EPYC).", "Our DFT code, r²SCAN DFPT Γ-point phonons, permittivity and Born charges with their ground state (11 atoms, 54 k-points, further k-points of its own for the field's response): 20 s on 16 vCPUs (AMD EPYC).", "pydefect, finite-size charge corrections, 10 runs: 2 to 3 s each on 4 vCPUs (AMD EPYC), summing to 22 s.", "Its runs, timed or not, include those on the perfect crystal, and the semilocal search for the defect's structures."]}}